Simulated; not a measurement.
{"formula": "Ba2Co2PaO6", "space_group": "R-3m", "property": "effective masses", "method": {"name": "r²SCAN+U without spin–orbit coupling or phonons, as the bare bands' conductivity masses, averaged over each edge's carriers at 300 K", "program": "The DFT code and BoltzTraP2 26.3.1"}, "notes": ["A carrier's mass is the harmonic mean over directions.", "The distance to the next band is the least at one k-point, among the states within 0.1 eV of the edge.", "The moments are held in their order, which a real crystal may have lost at 300 K. Another order, even of nearly the same energy, can halve or double a heavy mass.", "Values are capped at 50 mₑ. A heavier mass is only rough, and the interpolation's noise can make it far too light.", "These masses can depend strongly on the U, and with the same U two codes differed by a quarter in one of our tests. Real carriers in such a crystal may hop as small polarons, which are left out.", "In reality an actinide's 5f bands are much changed by spin–orbit coupling and by correlation, which are left out, so the figures for any edge that is made of them are only a rough guide.", "The remaining notes are on the crystal's structure and ground state.", "Few compounds of Pa have been made, so a missing competing phase is likelier than usual.", "In our tests on oxides, the gap in r²SCAN with a U missed measured ones by 0.5 eV on average, and was about as often too wide as too narrow.", "r²SCAN+U can choose the wrong magnetic order, or give one to a crystal that really has none."], "caution": "Some of these results are doubtful; see the notes after them.", "structure": {"cell": {"a": 6.154, "c": 16.856}, "sites": [["Ba", "6c", 0, 0, 0.2178], ["Co", "6c", 0, 0, 0.4309], ["Pa", "3a", 0, 0, 0], ["O", "18h", 0.1559, 0.8441, 0.0829]], "relaxed_in": "r²SCAN+U (U = 2.3 eV on Co)", "starting_structure": "a calculated one from the Alexandria database"}, "values": {"electron_mass_mₑ": 7.6, "electron_masses_by_direction_mₑ": {"in the ab plane": 14, "along c": 3.9}, "electron_density_of_states_mass_mₑ": 7.0, "effective_density_of_conduction_states_at_300_K_per_cm3": 4.6e+20, "distance_to_the_next_conduction_band_of_its_spin_eV": 0.01, "hole_mass_mₑ": 7.3, "hole_masses_by_direction_mₑ": {"in the ab plane": 5.0, "along c": "over 50"}, "hole_density_of_states_mass_mₑ": 12, "effective_density_of_valence_states_at_300_K_per_cm3": 1e+21, "distance_to_the_next_valence_band_of_its_spin_eV": 0.02}, "ground_state": {"method": "r²SCAN+U", "program": "dft", "energy_above_hull_meV_per_atom": 159, "magnetic_order": "antiferromagnetic"}, "notes_on_the_results": {"notes": ["Holes: 5.05 mₑ in the ab plane and 83 along c, with a harmonic mean of 7.35. Their density-of-states mass, with all bands and valleys, is 11.7 mₑ. At the edge's own wavevector, the next band of its spin lies 0.15 eV lower. Among the states within 0.1 eV of the edge, that vertical distance falls to about 0.02 eV.", "The magnetic cell is twice as large as the crystal's primitive cell. That folds the bands, so the next band can be the same one, brought from another wavevector.", "The remaining notes are on the crystal's structure and ground state.", "The lowest calculated mixture of competing phases rests on the fitted energy of Co, with which that metal's compounds are usually off by 0.1 eV for each of its atoms, and seldom by over 0.3. Alloys and other metal-rich compounds of Co are left out in r²SCAN+U, and one of them might lower the mixture."], "on_the_method": {"known_error": "We have no test on magnets or on bands as narrow as its electrons' and holes', whose masses depend strongly on the functional and the U, and whose real carriers often hop as small polarons."}}, "run_times": {"this_property": ["r²SCAN+U single point with band energies, 4 runs (22 atoms, 108 k-points, spin-polarised): from 49 s (bands at 28 k-points) to 5.4 min (bands at 320 k-points) on 16 vCPUs (Intel Xeon), summing to 12 min.", "BoltzTraP2, band interpolation and Boltzmann transport (22 atoms, 16 bands, 136 irreducible k-points): 5 s on 4 vCPUs (AMD EPYC).", "Together these used 3.3 vCPU-hours."]}}